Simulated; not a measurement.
{"material": "PdGa on O-terminated diamond(001)", "family": "contacts to diamond", "design": {"semiconductor": "diamond", "face": "(001)", "contact": "PdGa", "termination": "O"}, "name": "PdGa on O-terminated diamond(001)", "semiconductor": "diamond", "semiconductor_face": "(001)", "contact": "PdGa", "contact_structure": "relaxed from COD 8103055", "contact_space_group": "P2_13", "spin": "none, so any magnetic order is left out", "terminating_element": "O", "segregated_element": null, "method": "Periodic cells of alternating semiconductor and contact, each with two interfaces and its own orientation of the contact, which takes the strain. The learned potential PET-MAD chose each cell's endings and arrangement. Our DFT code then relaxed all but the semiconductor's middle in r²SCAN (PAW, 480 eV). A barrier joins r²SCAN's Fermi level to the bulk's HSE06 band edges through the electrostatic potential in that middle, with spin–orbit coupling in the valence edge. It and the interface energy are means of the cell's two interfaces. The interface energy is against the bulk semiconductor and the strained contact, whose strain energy is the learned potential's, at the chemical potentials given, which are in the middle of any range that is left free, and against the pure element for any added atoms. That with no reservoir has each cell at the potentials that favour it least, of those that the two crystals allow. A relaxation has settled once its forces are under 0.12 eV/Å and the next step promises under 0.03 eV, or once they are under 0.35 eV/Å and two steps have gained under 0.03 eV.", "check_against_measurements": {"summary": "This method failed its comparison with measurements on such contacts. Against published hole barriers of 38 contacts on bare or terminated diamond, it was 0.62 eV off (root mean square), and 0.31 eV too high on average. The difference between two contacts or terminations was 0.66 eV off, which ties with the 0.67 eV of predicting none. Compounds and interface energies are unchecked. That comparison came before terminated faces were made to keep their order, and a rerun of most of those cases was no better. The calculated gap is 5.30 eV, against a measured 5.47 (as quoted by Baumann and Nemanich, Journal of Applied Physics 83, 2072, 1998). So these values are this method's, and aren't known to be a real contact's.", "properties": {}}, "notes": ["with one cell, the barrier is that of the arrangement found, and another search could give a different one", "the interface energy includes the added atoms' binding, against their own gas or crystal, so it can be negative", "every interface is clean and at 0 K; the search lets the outer 3 to 4 Å of each crystal mix, which for a reactive metal can take up most or all of the contact, as that may be only 11 Å thick", "the search is short and can miss the lowest arrangement, and the barriers have no image lowering or band bending", "the k-mesh is shifted to leave out the zone's centre, so states at a band's very edge aren't sampled; a negative barrier means that the Fermi level lies in the band, and its size is rough", "VASP supplied the band edges' small steps from the k-mesh to the true extrema, and the spin–orbit shift", "each face has one terminating atom for each of its outer atoms, and the search favoured arrangements that keep that layer on it under the contact"], "electron_barrier_eV": 3.77, "hole_barrier_eV": 1.53, "hse06_band_gap_eV": 5.3, "interface_energy_J_per_m2": -1.51, "interface_energy_with_no_reservoir_J_per_m2": -1.09, "values_are": "means over the cells", "cells_without_a_result": 0, "barrier_standard_error_eV": 0.52, "barrier_standard_error_is": "from the 0.52 eV by which such a contact's cells usually scatter", "chemical_potentials_against_the_elements_eV": {"C": 0.0, "Pd": -0.66, "Ga": -0.66}, "cells": [{"contact_face": "(100)", "contact_strains_percent": [2.7, 2.7], "area_angstrom2": 25.4, "formula": "C88Ga13O8Pd11", "electron_barrier_eV": 3.77, "hole_barrier_eV": 1.53, "interface_energy_J_per_m2": -1.51, "rough_electron_barriers_at_the_semiconductors_upper_and_lower_faces_from_the_field_in_its_middle_eV": [4.22, 3.32], "k_mesh": [6, 6, 1], "largest_force_eV_per_angstrom": 0.302, "relaxation_settled": true, "thickest_mixed_layer_angstrom": 0.0, "contact_atoms": 24, "contact_atoms_over_3.6_angstrom_from_the_semiconductors": 22, "structure_from_the_learned_potential": {"lattice_angstrom": [[5.035, 0.0, 0.0], [0.0, 5.035, 0.0], [2.114, 0.244, 37.849]], "species": ["Ga", "Pd", "Pd", "Ga", "Ga", "O", "O", "O", "O", "C", "C", "C", "C", "C", "C", "C", "C", "C", "C", "C", "C", "C", "C", "C", "C", "C", "C", "C", "C", "C", "C", "C", "C", "C", "C", "C", "C", "C", "C", "C", "C", "C", "C", "C", "C", "C", "C", "C", "C", "C", "C", "C", "C", "C", "C", "C", "C", "C", "C", "C", "C", "C", "C", "C", "C", "C", "C", "C", "C", "C", "C", "C", "C", "C", "C", "C", "C", "C", "C", "C", "C", "C", "C", "C", "C", "C", "C", "C", "C", "C", "C", "C", "C", "C", "C", "C", "C", "O", "O", "O", "O", "Ga", "Ga", "Pd", "Ga", "Pd", "Pd", "Ga", "Ga", "Pd", "Pd", "Ga", "Ga", "Pd", "Pd", "Ga", "Ga", "Pd", "Pd", "Ga"], "cartesian_positions_angstrom": [[2.058, 2.808, -13.615], [2.959, 0.367, -13.646], [0.355, 4.187, -12.436], [4.973, 1.823, -11.597], [2.438, 0.162, -11.304], [3.717, 1.182, -10.203], [1.255, 1.212, -10.175], [2.528, 3.785, -9.707], [0.005, 3.752, -9.648], [3.353, 1.253, -8.865], [1.663, 1.26, -8.86], [3.779, 3.775, -8.839], [1.253, 3.775, -8.836], [3.734, 2.507, -8.025], [1.298, 2.508, -8.02], [1.294, 0.004, -8.009], [3.734, 0.003, -8.011], [-0.002, 2.492, -7.161], [5.03, 0.026, -7.149], [2.517, 2.537, -7.083], [2.515, 5.002, -7.073], [5.032, 3.77, -6.261], [-0.002, 1.262, -6.247], [2.513, 1.256, -6.216], [2.514, 3.766, -6.198], [1.246, 3.773, -5.336], [3.778, 1.257, -5.34], [1.249, 1.257, -5.342], [3.781, 3.773, -5.335], [1.254, -0.0, -4.447], [3.783, -0.002, -4.447], [1.254, 2.513, -4.447], [3.781, 2.512, -4.446], [2.518, 2.518, -3.561], [2.518, 0.0, -3.561], [0.0, 2.518, -3.561], [0.0, 0.0, -3.561], [2.518, 3.777, -2.67], [2.518, 1.259, -2.67], [0.0, 3.777, -2.67], [0.0, 1.259, -2.67], [3.777, 1.259, -1.78], [3.777, 3.777, -1.78], [1.259, 1.259, -1.78], [1.259, 3.777, -1.78], [3.777, 2.518, -0.89], [3.777, 5.036, -0.89], [1.259, 2.518, -0.89], [1.259, 5.036, -0.89], [0.0, 0.0, 0.0], [0.0, 2.518, 0.0], [2.518, 0.0, 0.0], [2.518, 2.518, 0.0], [0.0, 1.259, 0.89], [0.0, 3.777, 0.89], [2.518, 1.259, 0.89], [2.518, 3.777, 0.89], [1.259, 3.777, 1.78], [1.259, 1.259, 1.78], [3.777, 3.777, 1.78], [3.777, 1.259, 1.78], [1.259, 0.0, 2.67], [1.259, 2.518, 2.67], [3.777, 0.0, 2.67], [3.777, 2.518, 2.67], [2.518, 2.518, 3.561], [2.518, 0.0, 3.561], [5.036, 2.518, 3.561], [5.036, 0.0, 3.561], [2.518, 1.256, 4.444], [2.526, 3.778, 4.446], [5.039, 3.776, 4.45], [0.003, 1.262, 4.45], [3.77, 1.256, 5.334], [1.272, 3.777, 5.339], [1.269, 1.257, 5.338], [3.774, 3.773, 5.338], [3.777, -0.003, 6.222], [1.271, 2.516, 6.222], [3.773, 2.515, 6.22], [1.265, 5.036, 6.227], [5.038, 2.515, 7.083], [5.037, 5.03, 7.103], [2.523, 5.038, 7.125], [2.523, 2.52, 7.147], [5.037, 3.744, 7.972], [5.038, 1.285, 7.964], [2.523, 3.806, 8.039], [2.522, 1.232, 8.039], [1.227, 3.779, 8.889], [3.817, 3.781, 8.9], [1.22, 1.255, 8.891], [3.82, 1.257, 8.906], [0.871, -0.001, 9.744], [3.776, 2.521, 9.746], [1.265, 2.52, 9.742], [4.186, 5.034, 9.761], [2.523, 2.508, 10.556], [0.008, 2.521, 10.594], [1.322, 0.0, 11.012], [3.771, 5.022, 11.047], [0.049, 4.708, 12.251], [2.495, 0.772, 13.799], [1.514, 3.176, 13.809], [4.04, 3.017, 14.457], [-0.007, 0.576, 14.559], [2.55, 4.582, 16.083], [1.513, 2.082, 16.133], [4.986, 4.583, 16.953], [4.026, 2.047, 16.981], [1.496, 3.104, 18.442], [2.492, 0.552, 18.471], [4.089, 3.035, 19.358], [0.03, 0.577, 19.396], [2.555, 4.549, 20.788], [1.57, 2.062, 20.846], [4.964, 4.62, 21.75], [4.001, 2.041, 21.819], [1.432, 3.111, 23.124], [2.432, 0.591, 23.237]]}, "structure_relaxed_in_r2scan": {"lattice_angstrom": [[5.035, 0.0, 0.0], [0.0, 5.035, 0.0], [1.961, 0.216, 37.875]], "species": ["Ga", "Pd", "Pd", "Ga", "Ga", "O", "O", "O", "O", "C", "C", "C", "C", "C", "C", "C", "C", "C", "C", "C", "C", "C", "C", "C", "C", "C", "C", "C", "C", "C", "C", "C", "C", "C", "C", "C", "C", "C", "C", "C", "C", "C", "C", "C", "C", "C", "C", "C", "C", "C", "C", "C", "C", "C", "C", "C", "C", "C", "C", "C", "C", "C", "C", "C", "C", "C", "C", "C", "C", "C", "C", "C", "C", "C", "C", "C", "C", "C", "C", "C", "C", "C", "C", "C", "C", "C", "C", "C", "C", "C", "C", "C", "C", "C", "C", "C", "C", "O", "O", "O", "O", "Ga", "Ga", "Pd", "Ga", "Pd", "Pd", "Ga", "Ga", "Pd", "Pd", "Ga", "Ga", "Pd", "Pd", "Ga", "Ga", "Pd", "Pd", "Ga"], "cartesian_positions_angstrom": [[2.21, 2.81, -13.606], [3.126, 0.386, -13.587], [0.528, 4.246, -12.49], [4.915, 1.751, -12.183], [2.419, 0.38, -11.278], [3.732, 1.212, -10.191], [1.219, 1.253, -10.139], [2.518, 3.796, -9.728], [0.002, 3.768, -9.674], [3.362, 1.262, -8.88], [1.656, 1.268, -8.865], [3.787, 3.787, -8.86], [1.254, 3.788, -8.859], [3.741, 2.517, -8.034], [1.301, 2.52, -8.025], [1.299, 0.014, -8.01], [3.743, 0.014, -8.018], [0.004, 2.503, -7.165], [5.039, 0.027, -7.156], [2.521, 2.551, -7.09], [2.522, 5.01, -7.08], [5.036, 3.78, -6.256], [0.001, 1.266, -6.251], [2.52, 1.266, -6.222], [2.524, 3.778, -6.2], [1.257, 3.781, -5.34], [3.781, 1.264, -5.344], [1.257, 1.265, -5.344], [3.786, 3.781, -5.335], [1.253, 0.006, -4.452], [3.783, 0.007, -4.45], [1.253, 2.523, -4.451], [3.782, 2.521, -4.45], [2.518, 2.518, -3.561], [2.518, 0.0, -3.561], [0.0, 2.518, -3.561], [0.0, 0.0, -3.561], [2.518, 3.777, -2.67], [2.518, 1.259, -2.67], [0.0, 3.777, -2.67], [0.0, 1.259, -2.67], [3.777, 1.259, -1.78], [3.777, 3.777, -1.78], [1.259, 1.259, -1.78], [1.259, 3.777, -1.78], [3.777, 2.518, -0.89], [3.777, 5.036, -0.89], [1.259, 2.518, -0.89], [1.259, 5.036, -0.89], [0.0, 0.0, 0.0], [0.0, 2.518, 0.0], [2.518, 0.0, 0.0], [2.518, 2.518, 0.0], [0.0, 1.259, 0.89], [0.0, 3.777, 0.89], [2.518, 1.259, 0.89], [2.518, 3.777, 0.89], [1.259, 3.777, 1.78], [1.259, 1.259, 1.78], [3.777, 3.777, 1.78], [3.777, 1.259, 1.78], [1.259, 0.0, 2.67], [1.259, 2.518, 2.67], [3.777, 0.0, 2.67], [3.777, 2.518, 2.67], [2.518, 2.518, 3.561], [2.518, 0.0, 3.561], [5.036, 2.518, 3.561], [5.036, 0.0, 3.561], [2.518, 1.257, 4.447], [2.518, 3.778, 4.447], [5.034, 3.776, 4.454], [-0.001, 1.259, 4.453], [3.769, 1.259, 5.341], [1.266, 3.779, 5.339], [1.266, 1.259, 5.34], [3.769, 3.779, 5.341], [3.776, 0.002, 6.234], [1.264, 2.519, 6.227], [3.767, 2.519, 6.227], [1.259, 5.037, 6.232], [5.033, 2.517, 7.086], [5.036, 5.037, 7.114], [2.518, 5.038, 7.134], [2.516, 2.516, 7.148], [5.032, 3.746, 7.971], [5.032, 1.291, 7.976], [2.516, 3.802, 8.044], [2.516, 1.235, 8.051], [1.22, 3.781, 8.901], [3.811, 3.783, 8.907], [1.218, 1.255, 8.908], [3.813, 1.254, 8.917], [0.854, 0.0, 9.752], [3.778, 2.522, 9.758], [1.249, 2.521, 9.756], [4.183, 5.033, 9.765], [2.513, 2.516, 10.554], [-0.001, 2.534, 10.624], [1.314, 0.008, 11.017], [3.75, 5.022, 11.046], [0.03, 4.664, 12.24], [2.456, 0.768, 13.795], [1.393, 3.164, 13.826], [3.96, 2.993, 14.415], [-0.046, 0.61, 14.507], [2.578, 4.519, 16.043], [1.482, 2.025, 16.151], [4.991, 4.582, 16.919], [3.966, 1.986, 16.964], [1.428, 3.108, 18.406], [2.46, 0.501, 18.464], [4.049, 3.011, 19.338], [0.015, 0.6, 19.398], [2.55, 4.49, 20.757], [1.541, 2.064, 20.828], [4.926, 4.628, 21.743], [3.931, 2.007, 21.881], [1.368, 3.111, 23.111], [2.364, 0.503, 23.126]]}}], "notes_on_the_results": {"notes": ["the search could add or remove atoms at the chemical potentials given, as if from a reservoir, and the interface energy includes what that gained; had the two crystals been their only source, with pure elements left over, the same cells would give −1.09 J/m², or less if those elements reacted in turn"]}, "run_times": ["structure search with the learned potential PET-MAD (120 atoms): 948 s on 16 vCPUs (AMD EPYC).", "r²SCAN relaxation in our DFT code (120 atoms): 609 s on 16 vCPUs (Intel Xeon).", "r²SCAN single point in our DFT code (120 atoms): 305 s on 16 vCPUs (AMD EPYC)."]}